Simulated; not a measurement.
{"material": "amorphous B₀.₈Si₀.₂O₁.₆ on monolayer MoS₂", "family": "amorphous insulators on monolayer channels", "design": {"channel": "MoS2", "host": "B", "guest": "Si", "share": 0.2, "nitrogen": 0}, "what": "one periodic stack of amorphous B₀.₈Si₀.₂O₁.₆ and monolayer MoS₂, with two interfaces", "formula": "Mo12B44H8O92S24Si11", "method": "A stack is periodic, with one perfect trigonal prismatic sheet of 12 formula units between the two faces of a film of the insulator. The film was melted and quenched alone by the learned potential PET-MAD, with every mass set to 25 u, and four hydrogens on each face, which extra anions balance (two H₂O in an oxide). Restraints kept it within 21 Å, the anions apart, and each hydrogen on an anion near its face. That potential, with D3's dispersion, laid the sheet on the film and set the stack's height. Then r²SCAN+rVV10 relaxed its atoms for up to about eight steps at Γ, and r²SCAN at one other k-point lined up the sheet and the film's middle by the potentials at their atoms. The insulator's edges are medians over 6 cells of the glass alone, which PET-MAD quenched and r²SCAN relaxed. They are from PBE0 with 1/ε∞ of exact exchange, in one snapshot of PET-MAD's zero-point and 300 K vibrations. The sheet is cut from the 2H crystal, as r²SCAN+rVV10 relaxes that. Its edges are the free sheet's in HSE06, each moved as spin–orbit coupling moves r²SCAN's. The code is our DFT code, but for the crystal, the spin–orbit shifts and the glass's ε∞, which are VASP's.", "check_against_measurements": {"summary": "This method failed its check, against 20 barriers for holes by photoemission on MoS₂ and WS₂ of one or more layers. A change of insulator was 1.31 eV off (root mean square), where 0.5 was allowed and predicting no change gives 1.28. The values were 1.0 eV off, and the worst, one each of TiO₂ and ZnO, 2.5 eV. Three changes of channel on silica were 0.95 eV off, against 0.57. Six conduction edges by internal photoemission were from 0.4 eV too low to 1.4 eV too high. These figures are from before hydrogen was tethered to the anions in the melt. The channel's gap, which the barrier for electrons subtracts, is unchecked, as are the density, the permittivity and the bonds.", "properties": {}}, "caveats": ["The barriers rest on the dipoles of the film's faces, which the potential and the assumed amount of hydrogen set, and the standard errors leave that out. The potential feels no long-range field, and nothing keeps a film unpolarised. So a stack's barriers are for the film's middle, between faces whose own can differ by 2 eV. An insulator that is grown on a sheet may meet it quite differently, and its screening of the sheet's gap isn't included.", "A stack has a gap if r²SCAN gives it over 0.3 eV at its one k-point. The others are averaged in, and the mean is unsound if they are the majority.", "By our own rule, a cell is partly crystallised if its cations' strongest Bragg peak is over half a perfect crystal's. Glassy ones have 0.15 to 0.4 of it, and some lie between.", "The hybrid's gaps of these glasses can miss those of real films by about 2 eV either way. Silica's is 9.9 eV against a measured 8.9 (Afanas'ev and Stesmans, 2000).", "The quick quench leaves defects in some films, such as molecules of water, or silicon with under four anions."], "this_stack": {"electron_barrier_ev": 3.15, "hole_barrier_ev": 5.146, "r2scan_gap_at_one_k_point_ev": 2.133}, "mean_of_all_stacks": {"electron_barrier_ev": 3.553, "hole_barrier_ev": 4.742, "percent_with_a_gap": 93.75}, "partly_crystallised": false, "strongest_bragg_peak_of_the_cations": 0.141, "closest_pair_across_without_hydrogen": {"atoms": "S–O", "angstrom": 2.91}, "hydrogens_on_no_anion": 0, "oxygens_with_two_or_more_hydrogens": 0, "silicons_with_under_four_anions": 0, "quench_ps": 14.7, "structure_from_learned_potential": {"lattice_angstrom": [[11.0, 0.0, 0.0], [-5.5, 9.526, 0.0], [0.0, 0.0, 28.816]], "sites_fractional": [["Mo", 0.1794, 0.6759, 0.0543], ["S", 0.846, 0.3442, 0.0011], ["S", 0.8483, 0.3425, 0.107], ["Mo", 0.3452, 0.0083, 0.054], ["S", 0.0132, 0.6758, 0.0003], ["S", 0.0135, 0.6765, 0.1085], ["Mo", 0.1792, 0.1744, 0.0541], ["S", 0.8461, 0.8417, 0.0004], ["S", 0.8462, 0.8419, 0.1083], ["Mo", 0.3458, 0.5086, 0.0541], ["S", 0.0132, 0.1748, 0.0004], ["S", 0.0134, 0.1754, 0.108], ["Mo", 0.5119, 0.8418, 0.0547], ["S", 0.1794, 0.5095, 0.0002], ["S", 0.1795, 0.509, 0.1081], ["Mo", 0.5121, 0.3412, 0.0541], ["S", 0.1788, 0.0082, 0.0001], ["S", 0.1792, 0.0088, 0.1081], ["Mo", 0.6793, 0.6754, 0.0543], ["S", 0.3455, 0.3416, 0.0001], ["S", 0.3455, 0.3416, 0.108], ["Mo", 0.8459, 0.0082, 0.0543], ["S", 0.5132, 0.6762, 0.0006], ["S", 0.5125, 0.6751, 0.1083], ["Mo", 0.6784, 0.1744, 0.0541], ["S", 0.3459, 0.8417, 0.0004], ["S", 0.3454, 0.8429, 0.1084], ["Mo", 0.8467, 0.5105, 0.0545], ["S", 0.5124, 0.1748, 0.9999], ["S", 0.5115, 0.1746, 0.108], ["Mo", 0.0131, 0.842, 0.0543], ["S", 0.6795, 0.5091, 0.0004], ["S", 0.6785, 0.5086, 0.1083], ["Mo", 0.0141, 0.3419, 0.0539], ["S", 0.6778, 0.0067, 0.0009], ["S", 0.6796, 0.0091, 0.1083], ["O", 0.2552, 0.9425, 0.4701], ["O", 0.9308, 0.1268, 0.5869], ["O", 0.1633, 0.9758, 0.6359], ["O", 0.9064, 0.808, 0.8328], ["O", 0.0915, 0.3846, 0.2633], ["B", 0.2394, 0.8527, 0.5053], ["O", 0.3459, 0.5491, 0.898], ["B", 0.2648, 0.2604, 0.6788], ["O", 0.5047, 0.5622, 0.6286], ["O", 0.6879, 0.5934, 0.8375], ["Si", 0.7549, 0.0954, 0.2463], ["B", 0.2917, 0.5006, 0.7104], ["B", 0.2536, 0.4046, 0.5602], ["O", 0.6049, 0.0013, 0.2203], ["O", 0.0935, 0.8082, 0.4101], ["O", 0.6198, 0.5104, 0.5435], ["B", 0.9863, 0.7395, 0.5189], ["O", 0.1318, 0.2329, 0.4011], ["B", 0.3221, 0.5755, 0.854], ["O", 0.5421, 0.0162, 0.3668], ["O", 0.6418, 0.3306, 0.4655], ["O", 0.9917, 0.9625, 0.2628], ["O", 0.4895, 0.4372, 0.428], ["O", 0.691, 0.9013, 0.6231], ["O", 0.8692, 0.6288, 0.5371], ["O", 0.7054, 0.936, 0.3858], ["O", 0.2795, 0.5472, 0.4796], ["O", 0.8329, 0.1848, 0.9213], ["O", 0.3559, 0.8787, 0.5297], ["B", 0.081, 0.0261, 0.6515], ["O", 0.2634, 0.2333, 0.2528], ["B", 0.6467, 0.6427, 0.7422], ["B", 0.1673, 0.9298, 0.4346], ["O", 0.4459, 0.346, 0.8339], ["O", 0.1816, 0.6601, 0.4357], ["O", 0.3796, 0.859, 0.7795], ["B", 0.1107, 0.0579, 0.8761], ["O", 0.1236, 0.3058, 0.5459], ["O", 0.1115, 0.7423, 0.5194], ["B", 0.1754, 0.5399, 0.4518], ["B", 0.5817, 0.5554, 0.6645], ["O", 0.4775, 0.7773, 0.3624], ["Si", 0.33, 0.138, 0.2684], ["O", 0.5516, 0.8252, 0.7639], ["Si", 0.8459, 0.6505, 0.2802], ["O", 0.5784, 0.005, 0.5845], ["O", 0.7192, 0.4924, 0.3862], ["O", 0.3729, 0.2404, 0.6654], ["O", 0.0542, 0.336, 0.7711], ["O", 0.4934, 0.1985, 0.3875], ["O", 0.9358, 0.0002, 0.4042], ["B", 0.5817, 0.1926, 0.477], ["Si", 0.6701, 0.3138, 0.249], ["O", 0.8903, 0.5232, 0.8154], ["B", 0.7855, 0.7095, 0.8127], ["O", 0.4148, 0.1281, 0.8653], ["O", 0.4463, 0.7701, 0.6095], ["B", 0.4951, 0.9087, 0.7488], ["B", 0.4977, 0.5104, 0.5346], ["B", 0.021, 0.1712, 0.5496], ["Si", 0.387, 0.6106, 0.6262], ["O", 0.7082, 0.3258, 0.1941], ["O", 0.3354, 0.1107, 0.3238], ["O", 0.2143, 0.9788, 0.2493], ["O", 0.9004, 0.2457, 0.8355], ["B", 0.0817, 0.3892, 0.3055], ["B", 0.4546, 0.6707, 0.3917], ["B", 0.5163, 0.3033, 0.6723], ["Si", 0.5797, 0.4592, 0.8057], ["B", 0.3666, 0.2162, 0.8537], ["O", 0.8923, 0.6448, 0.3331], ["O", 0.5477, 0.0135, 0.7181], ["O", 0.506, 0.6247, 0.5117], ["B", 0.5345, 0.1029, 0.3987], ["O", 0.8726, 0.179, 0.3961], ["B", 0.179, 0.4451, 0.7865], ["B", 0.7396, 0.5793, 0.5176], ["O", 0.4016, 0.3331, 0.3535], ["O", 0.8452, 0.8733, 0.5589], ["O", 0.4137, 0.701, 0.8335], ["B", 0.7936, 0.4102, 0.7888], ["B", 0.0701, 0.8966, 0.255], ["O", 0.8341, 0.324, 0.7689], ["O", 0.9074, 0.4432, 0.891], ["Si", 0.4619, 0.0241, 0.5561], ["B", 0.9293, 0.2996, 0.7915], ["O", 0.9984, 0.7499, 0.2534], ["O", 0.1015, 0.9295, 0.8812], ["O", 0.8794, 0.1808, 0.2085], ["B", 0.0778, 0.0913, 0.409], ["O", 0.744, 0.483, 0.2659], ["O", 0.0658, 0.4101, 0.4407], ["O", 0.5465, 0.1558, 0.5219], ["O", 0.3683, 0.0606, 0.5907], ["O", 0.7735, 0.7523, 0.2766], ["B", 0.856, 0.5698, 0.3728], ["O", 0.3704, 0.3988, 0.5465], ["B", 0.5352, 0.1223, 0.8702], ["O", 0.6626, 0.3876, 0.7816], ["B", 0.4233, 0.6241, 0.4764], ["Si", 0.8483, 0.9633, 0.6046], ["O", 0.2301, 0.1762, 0.8618], ["O", 0.7653, 0.7292, 0.767], ["B", 0.9429, 0.9341, 0.5245], ["O", 0.2032, 0.4726, 0.8328], ["B", 0.4298, 0.4343, 0.3858], ["O", 0.7334, 0.2185, 0.2733], ["O", 0.3661, 0.9888, 0.6692], ["B", 0.3029, 0.017, 0.6327], ["O", 0.9393, 0.9467, 0.6453], ["O", 0.4861, 0.701, 0.4376], ["O", 0.6405, 0.6627, 0.6959], ["O", 0.3215, 0.5996, 0.6776], ["Si", 0.6443, 0.4572, 0.437], ["B", 0.5765, 0.9135, 0.3725], ["O", 0.5268, 0.997, 0.8791], ["O", 0.2752, 0.532, 0.7551], ["B", 0.5713, 0.8911, 0.6056], ["O", 0.9578, 0.566, 0.3996], ["B", 0.928, 0.5497, 0.8615], ["O", 0.9982, 0.0744, 0.8855], ["O", 0.0095, 0.0761, 0.5158], ["O", 0.5678, 0.2165, 0.6832], ["O", 0.5361, 0.526, 0.763], ["O", 0.9942, 0.6836, 0.8782], ["Si", 0.8243, 0.2757, 0.879], ["B", 0.9977, 0.8046, 0.864], ["B", 0.439, 0.779, 0.7951], ["B", 0.4917, 0.0738, 0.6898], ["O", 0.5658, 0.095, 0.4442], ["O", 0.9852, 0.8555, 0.5004], ["O", 0.7335, 0.5925, 0.4701], ["O", 0.0715, 0.3973, 0.3501], ["O", 0.6039, 0.4437, 0.6699], ["Si", 0.0346, 0.3049, 0.3984], ["B", 0.0788, 0.678, 0.4148], ["B", 0.8368, 0.0393, 0.3954], ["O", 0.2658, 0.5053, 0.5909], ["O", 0.6651, 0.2405, 0.8673], ["B", 0.849, 0.8983, 0.2712], ["O", 0.3993, 0.5371, 0.3739], ["O", 0.7872, 0.9824, 0.2748], ["O", 0.1701, 0.0495, 0.4203], ["O", 0.4986, 0.2256, 0.254], ["O", 0.2892, 0.3782, 0.7013], ["B", 0.4097, 0.2122, 0.3556], ["O", 0.1307, 0.1566, 0.6711], ["H", 0.3113, 0.3309, 0.261], ["H", 0.5831, 0.9107, 0.2089], ["H", 0.9686, 0.2518, 0.222], ["H", 0.7771, 0.2984, 0.1869], ["H", 0.4307, 0.6237, 0.9114], ["H", 0.8416, 0.1041, 0.9132], ["H", 0.4311, 0.9209, 0.8796], ["H", 0.0203, 0.1676, 0.8761]]}, "structure_after_r2scan": {"lattice_angstrom": [[11.0, 0.0, 0.0], [-5.5, 9.526, 0.0], [0.0, 0.0, 28.816]], "sites_fractional": [["Mo", 0.1991, 0.7255, 0.0567], ["S", 0.8659, 0.3939, 0.003], ["S", 0.8672, 0.3932, 0.1104], ["Mo", 0.3659, 0.0587, 0.0562], ["S", 0.0328, 0.7257, 0.0023], ["S", 0.0331, 0.7264, 0.111], ["Mo", 0.2001, 0.2254, 0.0567], ["S", 0.8661, 0.8923, 0.0023], ["S", 0.8662, 0.8922, 0.1109], ["Mo", 0.3654, 0.5584, 0.0566], ["S", 0.0344, 0.2255, 0.0028], ["S", 0.0335, 0.226, 0.1107], ["Mo", 0.5319, 0.8918, 0.057], ["S", 0.1989, 0.5589, 0.0024], ["S", 0.199, 0.5586, 0.1109], ["Mo", 0.5328, 0.3923, 0.0563], ["S", 0.1992, 0.059, 0.0021], ["S", 0.1997, 0.0585, 0.1107], ["Mo", 0.6996, 0.7256, 0.0566], ["S", 0.3659, 0.3922, 0.0023], ["S", 0.3665, 0.3921, 0.1109], ["Mo", 0.8663, 0.0589, 0.0567], ["S", 0.5324, 0.7255, 0.0026], ["S", 0.5324, 0.725, 0.1109], ["Mo", 0.6992, 0.2258, 0.0565], ["S", 0.3658, 0.8914, 0.0023], ["S", 0.3655, 0.8927, 0.1109], ["Mo", 0.8664, 0.5599, 0.0568], ["S", 0.533, 0.2257, 0.0019], ["S", 0.5317, 0.2253, 0.1103], ["Mo", 0.0329, 0.8924, 0.0565], ["S", 0.6999, 0.5594, 0.0023], ["S", 0.6991, 0.5588, 0.1109], ["Mo", 0.0331, 0.3924, 0.0564], ["S", 0.6976, 0.0571, 0.0031], ["S", 0.6995, 0.0589, 0.1105], ["O", 0.2304, 0.9175, 0.4701], ["O", 0.9202, 0.1253, 0.5897], ["O", 0.1517, 0.9868, 0.6385], ["O", 0.9409, 0.8369, 0.8224], ["O", 0.0916, 0.3135, 0.2632], ["B", 0.2166, 0.8353, 0.5074], ["O", 0.3423, 0.5854, 0.9003], ["B", 0.266, 0.2702, 0.6825], ["O", 0.4979, 0.5591, 0.6272], ["O", 0.7161, 0.6345, 0.8346], ["Si", 0.7567, 0.0134, 0.2461], ["B", 0.2977, 0.5114, 0.7118], ["B", 0.2373, 0.3957, 0.5603], ["O", 0.6075, 0.9229, 0.2198], ["O", 0.0609, 0.771, 0.4137], ["O", 0.5978, 0.484, 0.5423], ["B", 0.9642, 0.7262, 0.521], ["O", 0.1078, 0.1988, 0.3963], ["B", 0.3293, 0.6065, 0.8548], ["O", 0.5181, 0.9995, 0.3643], ["O", 0.6153, 0.3102, 0.4631], ["O", 0.9953, 0.8843, 0.2667], ["O", 0.4686, 0.4211, 0.425], ["O", 0.6806, 0.9066, 0.6252], ["O", 0.8456, 0.6128, 0.5368], ["O", 0.6786, 0.9152, 0.3836], ["O", 0.2628, 0.5188, 0.4795], ["O", 0.8615, 0.2244, 0.9243], ["O", 0.333, 0.8659, 0.5327], ["B", 0.0735, 0.0385, 0.6569], ["O", 0.278, 0.1502, 0.2297], ["B", 0.6574, 0.6618, 0.7392], ["B", 0.1391, 0.898, 0.4349], ["O", 0.4697, 0.3928, 0.8403], ["O", 0.1581, 0.6318, 0.4405], ["O", 0.3932, 0.8715, 0.7771], ["B", 0.1297, 0.0874, 0.8707], ["O", 0.1055, 0.3011, 0.5462], ["O", 0.0885, 0.7275, 0.5223], ["B", 0.1579, 0.5109, 0.452], ["B", 0.5787, 0.5584, 0.6632], ["O", 0.4476, 0.7593, 0.3634], ["Si", 0.3297, 0.0723, 0.2656], ["O", 0.5632, 0.8357, 0.7599], ["Si", 0.8485, 0.5729, 0.2796], ["O", 0.5603, 0.0025, 0.5857], ["O", 0.6988, 0.4708, 0.3848], ["O", 0.3689, 0.2459, 0.6663], ["O", 0.0613, 0.3701, 0.7709], ["O", 0.4652, 0.1793, 0.3841], ["O", 0.9066, 0.9706, 0.4028], ["B", 0.5526, 0.1724, 0.4747], ["Si", 0.6724, 0.2317, 0.2517], ["O", 0.9029, 0.5423, 0.8138], ["B", 0.8131, 0.7403, 0.8062], ["O", 0.4391, 0.1698, 0.8659], ["O", 0.4399, 0.7649, 0.6066], ["B", 0.5032, 0.9157, 0.7447], ["B", 0.4778, 0.4883, 0.5345], ["B", 0.0054, 0.1655, 0.5514], ["Si", 0.38, 0.6071, 0.6246], ["O", 0.701, 0.241, 0.1966], ["O", 0.3063, 0.0923, 0.3203], ["O", 0.2195, 0.9031, 0.2559], ["O", 0.9167, 0.2721, 0.8372], ["B", 0.074, 0.339, 0.303], ["B", 0.4297, 0.6517, 0.3913], ["B", 0.5127, 0.3071, 0.6718], ["Si", 0.5977, 0.4946, 0.8076], ["B", 0.3889, 0.2572, 0.8559], ["O", 0.8929, 0.5751, 0.3335], ["O", 0.5474, 0.0128, 0.7114], ["O", 0.4903, 0.6039, 0.511], ["B", 0.5055, 0.0839, 0.3959], ["O", 0.8522, 0.1558, 0.3947], ["B", 0.1865, 0.476, 0.7872], ["B", 0.7171, 0.5577, 0.5163], ["O", 0.3759, 0.3157, 0.3506], ["O", 0.8448, 0.8702, 0.5674], ["O", 0.4345, 0.7203, 0.832], ["B", 0.7987, 0.4271, 0.7901], ["B", 0.0751, 0.8199, 0.2589], ["O", 0.8295, 0.3322, 0.7715], ["O", 0.9355, 0.4793, 0.8901], ["Si", 0.4402, 0.0149, 0.5569], ["B", 0.936, 0.3225, 0.7929], ["O", 0.0043, 0.6734, 0.255], ["O", 0.1274, 0.9619, 0.8742], ["O", 0.8813, 0.0985, 0.2087], ["B", 0.0497, 0.0578, 0.406], ["O", 0.7514, 0.4034, 0.2676], ["O", 0.0557, 0.3829, 0.4368], ["O", 0.5203, 0.1389, 0.5199], ["O", 0.3488, 0.0569, 0.5905], ["O", 0.774, 0.672, 0.2742], ["B", 0.8377, 0.5256, 0.3756], ["O", 0.3498, 0.3808, 0.5475], ["B", 0.5583, 0.1613, 0.871], ["O", 0.669, 0.4103, 0.7844], ["B", 0.4057, 0.6009, 0.4758], ["Si", 0.8403, 0.9655, 0.6104], ["O", 0.2496, 0.212, 0.8608], ["O", 0.7831, 0.75, 0.7604], ["B", 0.9306, 0.9268, 0.5297], ["O", 0.2077, 0.5089, 0.8331], ["B", 0.4065, 0.4166, 0.3831], ["O", 0.7368, 0.1354, 0.2746], ["O", 0.3558, 0.9933, 0.6691], ["B", 0.2889, 0.0205, 0.6336], ["O", 0.9303, 0.961, 0.6535], ["O", 0.4646, 0.6799, 0.4372], ["O", 0.6404, 0.6703, 0.6926], ["O", 0.3171, 0.5995, 0.6761], ["Si", 0.6216, 0.4388, 0.4351], ["B", 0.55, 0.8954, 0.3712], ["O", 0.5467, 0.0329, 0.876], ["O", 0.2877, 0.5537, 0.7555], ["B", 0.5606, 0.8907, 0.6059], ["O", 0.9263, 0.5271, 0.4098], ["B", 0.9524, 0.5794, 0.8586], ["O", 0.0093, 0.0925, 0.8766], ["O", 0.9923, 0.0672, 0.5186], ["O", 0.5635, 0.2186, 0.6808], ["O", 0.5494, 0.553, 0.7636], ["O", 0.0251, 0.7169, 0.8717], ["Si", 0.8486, 0.3102, 0.8816], ["B", 0.0276, 0.836, 0.8563], ["B", 0.455, 0.7937, 0.7929], ["B", 0.4867, 0.0757, 0.6868], ["O", 0.5322, 0.0734, 0.4419], ["O", 0.9654, 0.8448, 0.5039], ["O", 0.7118, 0.5718, 0.469], ["O", 0.0516, 0.3651, 0.3454], ["O", 0.6011, 0.4473, 0.6699], ["Si", 0.0165, 0.277, 0.3945], ["B", 0.0497, 0.6429, 0.4209], ["B", 0.8115, 0.0149, 0.3936], ["O", 0.2569, 0.5014, 0.5899], ["O", 0.6894, 0.2781, 0.8712], ["B", 0.851, 0.8189, 0.2715], ["O", 0.3742, 0.5193, 0.3725], ["O", 0.7884, 0.9014, 0.2749], ["O", 0.14, 0.0143, 0.4183], ["O", 0.5028, 0.1469, 0.2617], ["O", 0.2986, 0.3893, 0.7058], ["B", 0.3829, 0.1942, 0.3515], ["O", 0.1292, 0.1694, 0.6768], ["H", 0.3166, 0.25, 0.2316], ["H", 0.5843, 0.8356, 0.2051], ["H", 0.9703, 0.1714, 0.2213], ["H", 0.761, 0.2061, 0.1858], ["H", 0.429, 0.6555, 0.9142], ["H", 0.8748, 0.1457, 0.9179], ["H", 0.4499, 0.9592, 0.8763], ["H", 0.022, 0.1818, 0.8661]]}, "definitions": "The barrier for holes is the channel's valence edge less the insulator's, and that for electrons is the insulator's conduction edge less the channel's. By our own rule, the glass's valence edge passes over one filled level for every 20 anions, which in oxides usually puts it 0.2 to 0.7 eV under the highest, and with nitrogen can put it further. Its conduction edge passes over up to as many empty levels that are spread over fewer than ten atoms.", "run_times": ["r²SCAN and HSE06 on the channel in our DFT code, 2 runs (3 to 12 atoms): 8 to 30 s each on 16 vCPUs (AMD EPYC, Intel Xeon).", "melt, quench and vibrations of the glass with PET-MAD, 6 runs (130 atoms): 3,027 to 3,882 s each on 4 vCPUs (AMD EPYC).", "r²SCAN relaxation of the glass in our DFT code, 6 runs (130 atoms): 197 to 810 s each on 16 vCPUs (AMD EPYC, Intel Xeon).", "levels of the glass in our DFT code, once with HSE06 and twice with dielectric-dependent PBE0, 6 runs (130 atoms): 247 to 446 s each on 16 vCPUs (AMD EPYC).", "melt and quench of the film with PET-MAD, 16 runs (155 atoms): 1,628 to 8,226 s each on 4 vCPUs (AMD EPYC, Intel Xeon).", "relaxation of the sheet on the film with PET-MAD and D3, 16 runs (191 atoms): 598 to 1,290 s each on 4 vCPUs (AMD EPYC).", "r²SCAN+rVV10 relaxation of the stack in our DFT code, 16 runs (191 atoms): 66 to 151 s each on 16 vCPUs (AMD EPYC, Intel Xeon)."]}